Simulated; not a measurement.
{"formula": "La2Si2O7", "space_group": "P1", "property": "point defect", "of": {"defect": "interstitial H"}, "method": {"name": "DD-RSH-CAM supercell at one k-point, with the atoms held where r²SCAN left them after a search in PBEsol, and corrected for its size", "program": "VASP 6.6.1, with our DFT code for the band gap and the permittivities, and pydefect 0.10.1 for the correction", "known_error": "Hydrogen's levels were 0.13 eV from measured ones on average in eight semiconductors, though in wide gaps it came out deep where a shallow state is also seen."}, "notes": ["Charges from +1 to −1 were calculated, in a supercell of 66 atoms whose images lie 9.6 Å apart. There, at one mean-value k-point, away from Γ, VASP relaxed eleven defect structures with PBEsol, and then, with r²SCAN, the best at each charge that the defect held. A relaxation stops, often at its first step in the second functional, once it is predicted to gain under 4 meV more in the first or 8 meV in the second, and that gain is counted. One that runs out of steps may have up to 50 meV left. The size correction (after Kumagai and Oba) uses a static permittivity of 11.5 to 14.9 by axis.", "VASP then ran DD-RSH-CAM on four of the defect's structures and on the perfect cell, with the atoms held. Those are the states that were stable in r²SCAN or might become so, and the hybrid hasn't tested any other charge. The valence-band top is the perfect cell's highest level, moved by r²SCAN's step from its k-point to the true top, and the gap of 7.9 eV is DD-RSH-CAM's by our DFT code. DD-RSH-CAM's share of exact exchange falls from 100% at short range to 29% at long range, which is the inverse of the crystal's electronic permittivity, and is half way between at 0.3 Å.", "Only its likeliest places were calculated, so a lower one may have been missed. Only the nearest neighbours are listed, so longer bonds may be left out.", "In our tests on nine oxides of Zn, Cd or main-group metals, DD-RSH-CAM's gap was always wider than the measured one, by 0.7 eV on average. So this gap may be too wide, and levels may lie nearer one edge or both than is given.", "The remaining notes are on the crystal's structure and ground state.", "The gap in r²SCAN is typically 20 to 30% too narrow, by our tests."], "caution": "Some of these results are doubtful; see the notes after them.", "values": {"host_band_gap_eV": 7.87, "stable_charges": [1, -1], "transition_levels": [{"charges": "+1/-1", "above_valence_band_eV": 5.68, "below_conduction_band_eV": 2.19}]}, "structure": {"cell": {"a": 6.768, "b": 6.952, "c": 6.988, "alpha": 63.68, "beta": 88.03, "gamma": 88.82}, "sites": [["La", "1a", 0, 0, 0], ["La", "1a", 0.0624, 0.5271, 0.481], ["La", "1a", 0.3081, 0.003, 0.4921], ["La", "1a", 0.5745, 0.4412, 0.8538], ["Si", "1a", 0.1111, 0.4818, 0.9661], ["Si", "1a", 0.4614, 0.8725, 0.0539], ["Si", "1a", 0.5766, 0.4371, 0.3561], ["Si", "1a", 0.8082, 0.0183, 0.497], ["O", "1a", 0.0267, 0.6077, 0.0987], ["O", "1a", 0.2397, 0.6227, 0.7421], ["O", "1a", 0.2565, 0.2794, 0.0967], ["O", "1a", 0.3138, 0.9631, 0.857], ["O", "1a", 0.3205, 0.8202, 0.2652], ["O", "1a", 0.3667, 0.3552, 0.4779], ["O", "1a", 0.5556, 0.6257, 0.107], ["O", "1a", 0.6385, 0.0407, 0.01], ["O", "1a", 0.6437, 0.8488, 0.6441], ["O", "1a", 0.6755, 0.2317, 0.3233], ["O", "1a", 0.7085, 0.5079, 0.4982], ["O", "1a", 0.9316, 0.3906, 0.874], ["O", "1a", 0.9541, 0.9165, 0.3747], ["O", "1a", 0.9636, 0.1155, 0.6073]], "relaxed_in": "r²SCAN", "starting_structure": "a guess, made by putting other elements into another crystal's structure, and relaxing or resizing it with learned potentials"}, "ground_state": {"method": "r²SCAN", "program": "our DFT code", "energy_above_hull_meV_per_atom": 18, "magnetic_order": "none"}, "notes_on_the_results": {"notes": ["As the Fermi level rises through the gap, the defect's charge goes from +1 to −1. (+1/−1) lies 5.68 eV above the valence-band top and 2.19 eV below the conduction-band bottom. It takes more than one electron at once (negative U), and there the charge 0 lies 1.36 eV higher.", "Counting from the valence-band top, the study from r²SCAN's energies, in HSE06's gap of 6.2 eV, has (+1/−1) at 4.24 eV. That puts (+1/−1) 1.92 eV below HSE06's conduction-band bottom.", "At a charge of +1, it has 1 O at 1.06 Å. At a charge of −1, it has 1 Si at 1.70 Å and 1 La at 2.44 Å.", "Much of the conduction-band bottom lies on La, whose 4f levels r²SCAN misplaces, so the defect's levels are less sure than usual.", "The remaining notes are on the crystal's structure and ground state.", "The crystal lies 18 meV per atom above another structure of this formula, in space group P4_1."]}, "run_times": {"this_property": ["Our DFT code, r²SCAN DFPT permittivity and Born charges with their ground state (22 atoms, 36 k-points, further k-points of its own for the field's response): 20 s on 16 vCPUs (AMD EPYC).", "Our DFT code, RPA@r²SCAN dielectric matrix at one q-point with its ground state (22 atoms, 4 k-points, 1,229 empty bands, 150 eV screening cutoff): 1.7 min on 16 vCPUs (Intel Xeon).", "Our DFT code, DD-RSH-CAM single point (22 atoms, 3×3×3 k-mesh): 2.9 min on 16 vCPUs (Intel Xeon).", "Our DFT code, DD-RSH-CAM's screened stand-in single point with band energies (22 atoms, 3×3×3 k-mesh, bands at 2 k-points): 5.8 min on 16 vCPUs (Intel Xeon).", "Our DFT code, r²SCAN single point (22 atoms, 36 k-points): 34 s on 4 vCPUs (Intel Xeon).", "Our DFT code, HSE06 single point with band energies (22 atoms, 3×3×3 k-mesh, bands at 2 k-points): 97 s on 16 vCPUs (AMD EPYC).", "Our DFT code, r²SCAN single point with band energies (22 atoms, 72 k-points, bands at 4 k-points): 18 s on 16 vCPUs (Intel Xeon).", "Our DFT code, r²SCAN DFPT Γ-point phonons, permittivity and Born charges with their ground state (22 atoms, 36 k-points, further k-points of its own for the field's response): 75 s on 16 vCPUs (AMD EPYC).", "pydefect, finite-size charge corrections, 20 runs: 1 to 3 s each on 4 vCPUs, summing to 45 s.", "Its runs, timed or not, include those on the perfect crystal, and the semilocal search for the defect's structures."]}}